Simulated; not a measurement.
{"material": "amorphous Ge₅₀Se₃₈Te₁₂", "nominal_atomic_percent": {"Ge": 50.0, "Se": 38.0, "Te": 12.0}, "how_its_cells_were_made": "A learned potential (a NEP) cooled 6 melts of about 100 atoms (starting temperature 1200 K) at 0.7 K/ps, under 0.3 GPa, and another, PET-MAD, annealed them. VASP, in r²SCAN+rVV10 without spin, then relaxed each glass's atoms and volume at 0 K. The melts were cooled under a load, which was chosen to bring six trial glasses near their measured densities. So fast a quench leaves more disorder than a real glass has, and the composition may really crystallise or unmix.", "cell": "Number 2 of 6. One cell's values scatter about the glass's.", "atoms_in_the_cell": {"Ge": 50, "Se": 38, "Te": 12}, "structure": {"method": "A learned potential's quench, last relaxed in r²SCAN+rVV10 by our DFT code.", "cubic_cell_side_angstrom": 14.046, "positions_angstrom": {"Ge": [[7.79, 1.35, 7.17], [7.02, 3.09, 0.16], [2.11, 12.96, 12.81], [9.58, 12.93, 4.94], [3.96, 2.62, 12.54], [8.78, 7.41, 5.88], [10.99, 4.86, 0.63], [1.28, 2.79, 5.89], [13.68, 10.61, 8.83], [11.62, 0.17, 4.44], [1.46, 0.48, 6.77], [11.5, 6.48, 7.87], [4.23, 10.88, 10.73], [0.39, 10.3, 1.34], [12.24, 3.14, 11.02], [3.48, 1.72, 2.91], [6.27, 11.62, 13.95], [11.08, 2.77, 13.27], [2.81, 10.53, 2.35], [1.28, 4.85, 12.26], [11.78, 9.24, 3.95], [10.86, 1.58, 2.57], [10.14, 10.56, 5.29], [3.07, 8.64, 7.82], [3.61, 13.21, 2.32], [9.01, 4.31, 3.54], [9.4, 13.54, 7.42], [5.63, 0.95, 5.91], [9.02, 10.3, 1.35], [13.98, 9.27, 5.39], [0.8, 12.72, 5.18], [8.99, 2.27, 10.45], [12.39, 1.6, 8.82], [5.92, 9.05, 13.25], [11.39, 8.71, 11.09], [13.73, 13.68, 3.19], [13.7, 10.68, 12.97], [11.6, 1.75, 6.38], [5.54, 6.12, 13.07], [9.01, 11.07, 11.93], [1.46, 7.02, 6.46], [3.48, 3.3, 0.9], [3.35, 3.9, 6.96], [3.43, 6.71, 9.36], [11.55, 7.39, 0.21], [4.2, 0.15, 12.32], [2.4, 7.01, 0.95], [5.37, 6.7, 6.62], [9.76, 10.28, 7.78], [7.7, 13.03, 3.17]], "Se": [[2.43, 11.01, 4.82], [8.51, 12.58, 13.81], [13.2, 5.39, 11.37], [5.74, 13.0, 4.66], [6.95, 2.21, 9.26], [11.27, 10.85, 9.59], [11.27, 10.31, 13.07], [1.63, 5.38, 8.41], [5.77, 9.12, 10.74], [5.82, 3.97, 11.81], [0.28, 0.1, 8.84], [3.53, 5.86, 5.34], [13.12, 3.69, 6.19], [10.96, 6.63, 5.4], [1.2, 2.32, 3.52], [5.27, 13.84, 0.46], [8.06, 9.4, 4.9], [7.11, 5.85, 5.27], [4.94, 2.83, 4.56], [10.28, 8.05, 2.3], [3.3, 8.17, 2.86], [5.52, 12.95, 10.79], [7.94, 11.76, 8.21], [8.39, 8.93, 13.29], [13.25, 8.32, 7.72], [5.21, 9.02, 6.83], [1.49, 13.61, 0.93], [3.0, 10.73, 12.79], [11.46, 3.93, 2.91], [13.08, 11.47, 6.33], [14.0, 12.75, 11.8], [4.83, 5.25, 1.24], [5.49, 5.64, 8.76], [2.07, 2.93, 11.11], [10.2, 4.28, 10.2], [11.92, 0.95, 0.53], [2.77, 10.83, 8.81], [8.78, 1.83, 12.84]], "Te": [[8.37, 5.36, 0.73], [1.0, 4.29, 0.76], [8.23, 1.83, 2.59], [3.03, 6.9, 12.01], [6.38, 10.53, 2.32], [8.99, 7.82, 8.49], [0.02, 8.75, 11.27], [12.28, 11.45, 2.37], [13.84, 7.72, 1.63], [9.42, 3.27, 6.32], [3.91, 0.4, 7.8], [10.47, 0.14, 10.11]]}}, "density": {"method": "The volume that VASP's r²SCAN+rVV10 gave after the learned potential's quench.", "known_error": "It was about 4% under the measured density in 32 chalcogenide glasses and films.", "g_per_cm3": 4.89}, "thermal_conductivity": {"method": "Calculated by the harmonic theory of Allen and Feldman, in r²SCAN+rVV10 without spin, by our plane-wave PAW DFT code. That relaxed the cell's atoms again at its volume, to 0.003 eV/Å, and found its force constants by perturbation theory, at 300 eV and Γ. They were interpolated to 4×4×4 wavevectors, with the long-ranged forces of the Born charges. A mode's diffusivity sums its couplings to the others by the heat flux, and we gave that sum's delta function a Gaussian's standard deviation of 0.4 meV, which is four spacings of the lower half of the modes. The modes have Bose–Einstein statistics, and the structure is frozen at every temperature. Anharmonicity, the long free paths of sound waves, any electrons' heat and a film's interfaces are left out.", "known_error": "It usually reads low, and it failed its check on changes. For about 35 chalcogenide glasses and films at room temperature, it gave a median of about 0.75 of the measured value, and 0.6 to 1.15 for eight in ten. Most bulk selenides read about 0.7, as did Ge₂Sb₂Te₅, the best-measured film, while one laboratory's films and two Te-rich glasses mostly read high. It followed the changes among bulk Ge–Ga–Se glasses, but among like tellurides it did worse than assuming none. Other temperatures are unchecked, and many such glasses soften or crystallise below 600 K.", "at_300_k_w_per_m_k": 0.191, "along_x_y_and_z_at_300_k_w_per_m_k": [0.191, 0.186, 0.195], "by_temperature_w_per_m_k": {"100 K": 0.17, "150 K": 0.182, "200 K": 0.187, "250 K": 0.189, "300 K": 0.191, "400 K": 0.192, "500 K": 0.193, "600 K": 0.193}, "notes_on_the_results": {"cautions": ["It had an imaginary mode of 3.4 cm⁻¹ at Γ, and was pushed along that and relaxed again."]}}, "dielectric_response": {"method": "Perturbation theory in r²SCAN+rVV10 by our DFT code, on one shifted k-point, with the ions' part from the harmonic modes at Γ. One soft mode can dominate that part in a cell.", "known_error": "These weren't checked against measurements, and defect levels in a quenched cell's gap can inflate them. In 99 chalcogenide cells the electronic constant was a median 6% above that of a method in VASP, and the static one 9%. In this cell, the program warned that the k-points may be too few for this response.", "electronic_dielectric_constant": 14.5, "static_dielectric_constant": 28.9, "mean_born_charges_e": {"Ge": 1.85, "Se": -1.94, "Te": -1.57}}, "run_times": ["r²SCAN+rVV10 relaxation, perturbation theory with a field and Allen–Feldman sums in our DFT code (100 atoms): 1,817 s on 16 vCPUs (AMD EPYC)."]}